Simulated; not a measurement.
{"series": "Core levels after adsorption of SiCl2 on Ru(0001)", "what_changes": "how the surface is ended", "about": "These values are gathered from the members' own records, and the series may have further members that aren't given here. A pair of members is compared in the methods that have both. The methods disagree on it if two put it in opposite orders, each by more than any stated margin, and it's otherwise too close to tell if one is within that margin. Signs are counted likewise. A percentage is null where the mean size is within the margin. Agreement between methods doesn't show that they're right.", "quantities": [{"quantity": "Si 2p3/2 binding energy from the Fermi level, in eV", "methods_and_checks": ["Plane-wave PAW DFT in VASP 6.6.1, as the difference of total energies with and without a core hole, corrected on a surface for the hole's periodic images. Each functional takes the same structure, which r²SCAN+rVV10 in our DFT code relaxed, mostly from a learned potential's proposal. Each element's binding energies are tied to one measured line, so the functionals' agreement on their size shows little, and it's their changes between members that test them. The runs have a frozen core, and on our test molecules r²SCAN's 2p shifts of Al, Si, P and S were on average 6 to 7% larger than all-electron PySCF's, by up to 0.6 eV, and some metals' were off by as large a share or more. A small shift whose initial- and final-state parts nearly cancel can be off by a larger one. A member with unlike atoms of an element gives the sort that its note names. Unless the quantity names an element, that atom can be of another element from one member to the next, as the one that binds comes first. Outside metals each face has its own zero, its vacuum level, so a change of binding energy between faces includes that of their potentials, and spectra wouldn't show it as it stands. Members can differ in their site and coverage, and their own records have the known errors."], "members": [{"member": "bare Ru(0001)", "note": "2p3/2 of Si in SiCl2, bonded to 2 Cl, and to 3 Ru of the surface; its sort is unchecked against measurements", "r²SCAN": 100.08, "RPBE": 100.09, "PBEsol": 100.16}, {"member": "Ru(0001), with a full layer of H in fcc hollows", "note": "2p3/2 of Si in SiCl2, bonded to H and 2 Cl, and to 3 Ru of the surface; its sort is unchecked against measurements", "r²SCAN": 100.93, "RPBE": 100.89, "PBEsol": 100.92}, {"member": "Ru(0001), with a quarter layer of O in hcp hollows (2×2)", "note": "2p3/2 of Si in SiCl2, bonded to 2 Cl, and to O and Ru of the surface; its sort is unchecked against measurements", "r²SCAN": 100.83, "RPBE": 100.79, "PBEsol": 100.81}], "agreement": {"margin": 0.1, "all methods": {"on_each_member's_sign": {"agree": 3, "disagree": 0}, "on_each_pair's_order": {"agree": 2, "disagree": 0, "too_close_to_tell": 1}}, "RPBE against r²SCAN": {"on_each_member's_sign": {"agree": 3, "disagree": 0}, "on_each_pair's_order": {"agree": 2, "disagree": 0, "too_close_to_tell": 1}, "mean_difference": -0.0233, "mean_absolute_difference_as_percent_of_the_mean_size": 0.0, "mean_absolute_difference_in_changes_between_members_as_percent_of_their_mean_size": 5.9}, "PBEsol against r²SCAN": {"on_each_member's_sign": {"agree": 3, "disagree": 0}, "on_each_pair's_order": {"agree": 2, "disagree": 0, "too_close_to_tell": 1}, "mean_difference": 0.0167, "mean_absolute_difference_as_percent_of_the_mean_size": 0.0, "mean_absolute_difference_in_changes_between_members_as_percent_of_their_mean_size": 11.8}}}, {"quantity": "shift from free SiCl2's Si bonded to 2 Cl, in eV", "methods_and_checks": ["Plane-wave PAW DFT in VASP 6.6.1, as the difference of total energies with and without a core hole, corrected on a surface for the hole's periodic images. Each functional takes the same structure, which r²SCAN+rVV10 in our DFT code relaxed, mostly from a learned potential's proposal. Each element's binding energies are tied to one measured line, so the functionals' agreement on their size shows little, and it's their changes between members that test them. The runs have a frozen core, and on our test molecules r²SCAN's 2p shifts of Al, Si, P and S were on average 6 to 7% larger than all-electron PySCF's, by up to 0.6 eV, and some metals' were off by as large a share or more. A small shift whose initial- and final-state parts nearly cancel can be off by a larger one. A member with unlike atoms of an element gives the sort that its note names. Unless the quantity names an element, that atom can be of another element from one member to the next, as the one that binds comes first. Outside metals each face has its own zero, its vacuum level, so a change of binding energy between faces includes that of their potentials, and spectra wouldn't show it as it stands. Members can differ in their site and coverage, and their own records have the known errors."], "members": [{"member": "bare Ru(0001)", "note": "2p3/2 of Si in SiCl2, bonded to 2 Cl, and to 3 Ru of the surface; counted from free SiCl2's Si bonded to 2 Cl; its sort is unchecked against measurements", "r²SCAN": -4.1, "RPBE": -4.12, "PBEsol": -3.89}, {"member": "Ru(0001), with a full layer of H in fcc hollows", "note": "2p3/2 of Si in SiCl2, bonded to H and 2 Cl, and to 3 Ru of the surface; counted from free SiCl2's Si bonded to 2 Cl; its sort is unchecked against measurements", "r²SCAN": -3.3, "RPBE": -3.35, "PBEsol": -3.28}, {"member": "Ru(0001), with a quarter layer of O in hcp hollows (2×2)", "note": "2p3/2 of Si in SiCl2, bonded to 2 Cl, and to O and Ru of the surface; counted from free SiCl2's Si bonded to 2 Cl; its sort is unchecked against measurements", "r²SCAN": -3.19, "RPBE": -3.26, "PBEsol": -3.12}], "agreement": {"margin": 0.1, "all methods": {"on_each_member's_sign": {"agree": 3, "disagree": 0}, "on_each_pair's_order": {"agree": 2, "disagree": 0, "too_close_to_tell": 1}}, "RPBE against r²SCAN": {"on_each_member's_sign": {"agree": 3, "disagree": 0}, "on_each_pair's_order": {"agree": 2, "disagree": 0, "too_close_to_tell": 1}, "mean_difference": -0.0467, "mean_absolute_difference_as_percent_of_the_mean_size": 1.3, "mean_absolute_difference_in_changes_between_members_as_percent_of_their_mean_size": 5.5}, "PBEsol against r²SCAN": {"on_each_member's_sign": {"agree": 3, "disagree": 0}, "on_each_pair's_order": {"agree": 3, "disagree": 0}, "mean_difference": 0.1, "mean_absolute_difference_as_percent_of_the_mean_size": 2.8, "mean_absolute_difference_in_changes_between_members_as_percent_of_their_mean_size": 20.9}}}, {"quantity": "Cl 2p3/2 binding energy from the Fermi level, in eV", "methods_and_checks": ["Plane-wave PAW DFT in VASP 6.6.1, as the difference of total energies with and without a core hole, corrected on a surface for the hole's periodic images. Each functional takes the same structure, which r²SCAN+rVV10 in our DFT code relaxed, mostly from a learned potential's proposal. Each element's binding energies are tied to one measured line, so the functionals' agreement on their size shows little, and it's their changes between members that test them. The runs have a frozen core, and on our test molecules r²SCAN's 2p shifts of Al, Si, P and S were on average 6 to 7% larger than all-electron PySCF's, by up to 0.6 eV, and some metals' were off by as large a share or more. A small shift whose initial- and final-state parts nearly cancel can be off by a larger one. A member with unlike atoms of an element gives the sort that its note names. Unless the quantity names an element, that atom can be of another element from one member to the next, as the one that binds comes first. Outside metals each face has its own zero, its vacuum level, so a change of binding energy between faces includes that of their potentials, and spectra wouldn't show it as it stands. Members can differ in their site and coverage, and their own records have the known errors."], "members": [{"member": "bare Ru(0001)", "note": "2p3/2 of Cl in SiCl2, bonded to Si, and to Ru of the surface; its sort is unchecked against measurements", "r²SCAN": 198.73, "RPBE": 198.76, "PBEsol": 198.76}, {"member": "Ru(0001), with a full layer of H in fcc hollows", "note": "2p3/2 of Cl in SiCl2, bonded to Si; its sort is unchecked against measurements", "r²SCAN": 198.87, "RPBE": 198.87, "PBEsol": 198.87}, {"member": "Ru(0001), with a quarter layer of O in hcp hollows (2×2)", "note": "2p3/2 of Cl in SiCl2, bonded to Si, and to Ru of the surface; its sort is unchecked against measurements", "r²SCAN": 198.77, "RPBE": 198.8, "PBEsol": 198.8}], "agreement": {"margin": 0.1, "all methods": {"on_each_member's_sign": {"agree": 3, "disagree": 0}, "on_each_pair's_order": {"agree": 1, "disagree": 0, "too_close_to_tell": 2}}, "RPBE against r²SCAN": {"on_each_member's_sign": {"agree": 3, "disagree": 0}, "on_each_pair's_order": {"agree": 1, "disagree": 0, "too_close_to_tell": 2}, "mean_difference": 0.02, "mean_absolute_difference_as_percent_of_the_mean_size": 0.0, "mean_absolute_difference_in_changes_between_members_as_percent_of_their_mean_size": null}, "PBEsol against r²SCAN": {"on_each_member's_sign": {"agree": 3, "disagree": 0}, "on_each_pair's_order": {"agree": 1, "disagree": 0, "too_close_to_tell": 2}, "mean_difference": 0.02, "mean_absolute_difference_as_percent_of_the_mean_size": 0.0, "mean_absolute_difference_in_changes_between_members_as_percent_of_their_mean_size": null}}}, {"quantity": "shift from free SiCl2's Cl bonded to Si, in eV", "methods_and_checks": ["Plane-wave PAW DFT in VASP 6.6.1, as the difference of total energies with and without a core hole, corrected on a surface for the hole's periodic images. Each functional takes the same structure, which r²SCAN+rVV10 in our DFT code relaxed, mostly from a learned potential's proposal. Each element's binding energies are tied to one measured line, so the functionals' agreement on their size shows little, and it's their changes between members that test them. The runs have a frozen core, and on our test molecules r²SCAN's 2p shifts of Al, Si, P and S were on average 6 to 7% larger than all-electron PySCF's, by up to 0.6 eV, and some metals' were off by as large a share or more. A small shift whose initial- and final-state parts nearly cancel can be off by a larger one. A member with unlike atoms of an element gives the sort that its note names. Unless the quantity names an element, that atom can be of another element from one member to the next, as the one that binds comes first. Outside metals each face has its own zero, its vacuum level, so a change of binding energy between faces includes that of their potentials, and spectra wouldn't show it as it stands. Members can differ in their site and coverage, and their own records have the known errors."], "members": [{"member": "bare Ru(0001)", "note": "2p3/2 of Cl in SiCl2, bonded to Si, and to Ru of the surface; counted from free SiCl2's Cl bonded to Si; its sort is unchecked against measurements", "r²SCAN": -2.35, "RPBE": -2.43, "PBEsol": -2.22}, {"member": "Ru(0001), with a full layer of H in fcc hollows", "note": "2p3/2 of Cl in SiCl2, bonded to Si; counted from free SiCl2's Cl bonded to Si; its sort is unchecked against measurements", "r²SCAN": -2.26, "RPBE": -2.35, "PBEsol": -2.25}, {"member": "Ru(0001), with a quarter layer of O in hcp hollows (2×2)", "note": "2p3/2 of Cl in SiCl2, bonded to Si, and to Ru of the surface; counted from free SiCl2's Cl bonded to Si; its sort is unchecked against measurements", "r²SCAN": -2.15, "RPBE": -2.23, "PBEsol": -2.04}], "agreement": {"margin": 0.1, "all methods": {"on_each_member's_sign": {"agree": 3, "disagree": 0}, "on_each_pair's_order": {"agree": 2, "disagree": 0, "too_close_to_tell": 1}}, "RPBE against r²SCAN": {"on_each_member's_sign": {"agree": 3, "disagree": 0}, "on_each_pair's_order": {"agree": 2, "disagree": 0, "too_close_to_tell": 1}, "mean_difference": -0.0833, "mean_absolute_difference_as_percent_of_the_mean_size": 3.7, "mean_absolute_difference_in_changes_between_members_as_percent_of_their_mean_size": 5.0}, "PBEsol against r²SCAN": {"on_each_member's_sign": {"agree": 3, "disagree": 0}, "on_each_pair's_order": {"agree": 2, "disagree": 0, "too_close_to_tell": 1}, "mean_difference": 0.0833, "mean_absolute_difference_as_percent_of_the_mean_size": 3.7, "mean_absolute_difference_in_changes_between_members_as_percent_of_their_mean_size": 60.0}}}, {"quantity": "shift from the substrate's own line, of a surface atom that the species has changed, in eV", "methods_and_checks": ["Plane-wave PAW DFT in VASP 6.6.1, as the difference of total energies with and without a core hole, corrected on a surface for the hole's periodic images. Each functional takes the same structure, which r²SCAN+rVV10 in our DFT code relaxed, mostly from a learned potential's proposal. Each element's binding energies are tied to one measured line, so the functionals' agreement on their size shows little, and it's their changes between members that test them. The runs have a frozen core, and on our test molecules r²SCAN's 2p shifts of Al, Si, P and S were on average 6 to 7% larger than all-electron PySCF's, by up to 0.6 eV, and some metals' were off by as large a share or more. A small shift whose initial- and final-state parts nearly cancel can be off by a larger one. A member with unlike atoms of an element gives the sort that its note names. Unless the quantity names an element, that atom can be of another element from one member to the next, as the one that binds comes first. Outside metals each face has its own zero, its vacuum level, so a change of binding energy between faces includes that of their potentials, and spectra wouldn't show it as it stands. Members can differ in their site and coverage, and their own records have the known errors."], "members": [{"member": "bare Ru(0001)", "note": "3d5/2 of surface Ru bonded to 9 Ru, and to Si of the species; its sort is unchecked against measurements", "r²SCAN": -0.41, "RPBE": -0.4, "PBEsol": -0.41}, {"member": "Ru(0001), with a full layer of H in fcc hollows", "note": "3d5/2 of surface Ru bonded to 2 H and 9 Ru, and to Si of the species; its sort is unchecked against measurements", "r²SCAN": -0.2, "RPBE": -0.19, "PBEsol": -0.23}, {"member": "Ru(0001), with a quarter layer of O in hcp hollows (2×2)", "note": "3d5/2 of surface Ru bonded to 9 Ru, and to Si of the species; its sort is unchecked against measurements", "r²SCAN": -0.27, "RPBE": -0.27, "PBEsol": -0.29}], "agreement": {"margin": 0.1, "all methods": {"on_each_member's_sign": {"agree": 3, "disagree": 0}, "on_each_pair's_order": {"agree": 2, "disagree": 0, "too_close_to_tell": 1}}, "RPBE against r²SCAN": {"on_each_member's_sign": {"agree": 3, "disagree": 0}, "on_each_pair's_order": {"agree": 2, "disagree": 0, "too_close_to_tell": 1}, "mean_difference": 0.00667, "mean_absolute_difference_as_percent_of_the_mean_size": 2.3, "mean_absolute_difference_in_changes_between_members_as_percent_of_their_mean_size": 4.8}, "PBEsol against r²SCAN": {"on_each_member's_sign": {"agree": 3, "disagree": 0}, "on_each_pair's_order": {"agree": 2, "disagree": 0, "too_close_to_tell": 1}, "mean_difference": -0.0167, "mean_absolute_difference_as_percent_of_the_mean_size": 5.7, "mean_absolute_difference_in_changes_between_members_as_percent_of_their_mean_size": 14.3}}}]}